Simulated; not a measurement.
{"formula": "Na3CrRh2Se6", "space_group": "C2/m", "property": "altermagnetism and spin splitting", "method": {"name": "r²SCAN", "program": "dft", "known_error": "Its classing of a given order agreed with a second analysis for all 137 antiferromagnets in our tests, so it is as sure as the calculated order and structure."}, "notes": ["These values belong to the calculated collinear order, which may well not be the real one, and another order would have others.", "The remaining notes are on the crystal's structure and ground state.", "r²SCAN can choose the wrong magnetic order, or give one to a crystal that really has none."], "caution": "The crystal's structure or ground state is in some doubt; see the notes after the results.", "values": {"is_altermagnet": false, "largest_spin_moment_within_a_sphere_μB": 2.92}, "structure": {"cell": {"a": 6.511, "b": 11.276, "c": 7.034, "beta": 107.96}, "sites": [["Na", "2a", 0, 0, 0], ["Na", "4g", 0, 0.3329, 0], ["Cr", "2d", 0, 0.5, 0.5], ["Rh", "4h", 0, 0.1666, 0.5], ["Se", "4i", 0.2279, 0, 0.6964], ["Se", "8j", 0.234, 0.3312, 0.6959]], "relaxed_in": "r²SCAN", "starting_structure": "a calculated one from the Alexandria database"}, "ground_state": {"method": "r²SCAN", "program": "dft", "energy_above_hull_meV_per_atom": 21, "magnetic_order": "antiferromagnetic"}, "notes_on_the_results": {"notes": ["In the calculated order, spins are opposed in 2/3 of the Cr–Cr pairs at 6.51 Å and in none at 7.03 Å. The real crystal's pattern can be another.", "It isn't an altermagnet, since a translation takes one spin's atoms to the other's, which makes the two spins' bands the same at every k-point. None of the orders that were searched is one.", "The remaining notes are on the crystal's structure and ground state.", "Without a U, the gap in r²SCAN of a compound with moments on an open d shell can be several times too narrow."]}}